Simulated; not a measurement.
{"formula": "MgZrRhIn", "space_group": "F-43m", "property": "relaxed structure and formation energy", "method": {"name": "r²SCAN", "program": "dft", "known_error": "On alloys and other crystals with few anions or none in our tests, it missed measured formation enthalpies by 0.05 eV per atom and volumes by 1.5% on average. Its competing phases and elements may have used any of our builds. Put on one zero, their energies agreed within 0.13 meV per atom in nine of ten, but about one magnetic run in fifty ended in another state."}, "notes": ["A learned potential took the relaxation's first steps, and DFT finished it. No distortion of lower symmetry was looked for, except any that an order of spins or orbitals brings, so the crystal may be unstable against one.", "The hull is built from a list of measured and predicted phases of these elements, in the same method. Most of those were relaxed by a learned potential and then loosely by DFT, which in a few left the potential's cell as it was.", "In our tests the cohesive energies of 22 transition metals missed by 0.4 eV per atom on average, and a compound carries its elements' errors in proportion.", "Our list of phases has no other structure of this formula, so none was compared.", "In an intermetallic compound, boride, carbide or silicide of a transition metal, the gap in r²SCAN can be too wide as well as too narrow."], "caution": "Some of these results are doubtful; see the notes after them.", "values": {"formation_energy_eV_per_atom": -0.546, "energy_above_hull_meV_per_atom": 66, "cohesive_energy_eV_per_atom": 4.36, "band_gap_eV": 0.56, "gap_is_direct": false, "least_direct_gap_eV": 1.35, "density_g_per_cm3": 7.7, "volume_Å3_per_atom": 17.96, "magnetic_order": "none", "dimensions_of_bonding": 3, "is_polar": false, "nearest_neighbours_Å": {"Mg–In": 2.86, "Mg–Zr": 2.86, "Zr–Rh": 2.86}, "neighbours": {"Mg": "4 Zr at 2.86 Å, 4 In at 2.86 Å and 6 Rh at 3.30 Å", "Zr": "4 Mg at 2.86 Å, 4 Rh at 2.86 Å and 6 In at 3.30 Å", "Rh": "4 Zr at 2.86 Å, 4 In at 2.86 Å and 6 Mg at 3.30 Å", "In": "4 Mg at 2.86 Å, 4 Rh at 2.86 Å and 6 Zr at 3.30 Å"}, "lowest_mixture_of_other_formulas": [{"formula": "MgZrIn2", "space_group": "P4/mmm", "share_of_atoms": 0.5, "formation_energy_eV_per_atom": -0.374, "structure_is_from": "Alexandria"}, {"formula": "MgZrRh2", "space_group": "Fm-3m", "share_of_atoms": 0.5, "formation_energy_eV_per_atom": -0.85, "structure_is_from": "the Materials Project"}], "energy_above_that_mixture_meV_per_atom": 66}, "structure": {"cell": {"a": 6.599}, "sites": [["Mg", "4a", 0, 0, 0], ["Zr", "4c", 0.25, 0.25, 0.25], ["Rh", "4b", 0.5, 0.5, 0.5], ["In", "4d", 0.75, 0.75, 0.75]], "relaxed_in": "r²SCAN", "before_relaxation": {"source": "a calculated one from the Open Quantum Materials Database", "space_group": "F-43m", "cell": {"a": 6.642}, "sites": [["Mg", "4a", 0, 0, 0], ["Zr", "4c", 0.25, 0.25, 0.25], ["Rh", "4b", 0.5, 0.5, 0.5], ["In", "4d", 0.75, 0.75, 0.75]]}}, "notes_on_the_results": {"notes": ["With a gap as narrow as this crystal's, r²SCAN can put the wrong valley lowest, as it does in Ge.", "The formation energy is relative to hcp Mg, ω-Zr (lower in r²SCAN than its usual form), fcc Rh and tetragonal In.", "No moments survive from a start with parallel spins.", "The band gap is indirect, from L to X. The least direct gap lies at X."]}, "run_times": {"relaxation_and_ground_state": ["The learned potential PET-MAD, first guess at the structure, which DFT may not use (4 atoms): 12 s on 4 vCPUs (Intel Xeon).", "r²SCAN single point, 2 runs (4 atoms): 6 s (5×5×5 k-mesh, spin-polarised) and 6 s (8×8×8 k-mesh) on 4 vCPUs (Intel Xeon).", "r²SCAN relaxation (4 atoms, 6×6×6 k-mesh, 4 steps): 6 s on 4 vCPUs (Intel Xeon).", "r²SCAN single point with band energies, 2 runs (4 atoms, 7×7×7 k-mesh): 4 s (bands at 6 k-points) and 8 s (bands at 72 k-points) on 4 vCPUs.", "Together these used 2.8 vCPU-minutes."]}}